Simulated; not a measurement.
{"formula": "IrPd2In4", "space_group": "I4/mmm", "property": "plasma frequency and Fermi velocity", "method": {"name": "r²SCAN", "program": "The DFT code and BoltzTraP2 26.3.1", "known_error": "In our tests on 28 metals, its plasma frequencies missed the measured ones by 13% in the median and were mostly too high, most of all in the magnets Fe and FeSn, at 1.7 and 2.6 times the measured."}, "notes": ["BoltzTraP2 interpolated the bands from 351 irreducible k-points. The sums over the Fermi surface are at 300 K, without spin–orbit coupling. The plasma frequency is Drude's, unscreened. All electrons are taken to have one mean free path λ, which isn't calculated. Correlations that make electrons heavier are left out."], "structure": {"cell": {"a": 6.387, "c": 6.58}, "sites": [["Ir", "2a", 0, 0, 0], ["Pd", "4c", 0, 0.5, 0], ["In", "8f", 0.25, 0.25, 0.25]], "relaxed_in": "r²SCAN", "starting_structure": "a calculated one from the Alexandria database"}, "values": {"plasma_frequency_eV": 6.0, "rms_fermi_velocity_1e5_m_per_s": 6.91, "resistivity_times_mean_free_path_1e-16_ohm_m2": 10.4, "lowest_plasma_frequency_eV": 5.88, "highest_plasma_frequency_eV": 6.24, "resistivity_times_mean_free_path_along_best_axis_1e-16_ohm_m2": 10.2, "resistivity_times_mean_free_path_along_worst_axis_1e-16_ohm_m2": 10.6}, "ground_state": {"method": "r²SCAN", "program": "dft", "energy_above_hull_meV_per_atom": 89, "magnetic_order": "none"}, "notes_on_the_results": {"notes": ["The plasma frequency is 5.88 eV in the ab plane and 6.24 along c, with a root mean square of 6.00. On their own k-mesh, these sums have 0.55 states per eV and atom at the Fermi level.", "The resistivity times λ is 10.6 × 10⁻¹⁶ Ω m² in the ab plane and 10.2 along c, with a harmonic mean of 10.4."]}, "run_times": {"this_property": ["r²SCAN single point with band energies, 2 runs (7 atoms, 7×7×7 k-mesh): 11 s (bands at 60 k-points) and 16 s (bands at 150 k-points) on 4 vCPUs (AMD EPYC).", "r²SCAN single point with band energies, 3 runs (7 atoms, 7×7×7 k-mesh): from 7 s (bands at 351 k-points) to 17 s (bands at 320 k-points) on 16 vCPUs (AMD EPYC), summing to 38 s.", "BoltzTraP2, band interpolation and Boltzmann transport, 3 runs (7 atoms, 3 bands): from 11 s (60 irreducible k-points) to 11 s (351 irreducible k-points) on 4 vCPUs (AMD EPYC), summing to 33 s.", "Together these used 14 vCPU-minutes."]}}